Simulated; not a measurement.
{"formula": "Ba7Pd(BO3)6", "space_group": "R-3", "property": "Seebeck coefficient against doping and temperature", "of": {"carriers": "holes"}, "method": {"name": "Boltzmann equation at a constant relaxation time, on HSE06's bands with spin–orbit coupling", "program": "The DFT code and BoltzTraP2 26.3.1", "known_error": "In our only tests with gaps over 1 eV in r²SCAN, on three oxides and TiCoSb, whose gaps reach 2.2 eV, it fell short of all 14 measured coefficients, typically by a third. Our tests had bands that were fitted to HSE06's levels at fewer k-points."}, "notes": ["Each mass is that of one parabolic band with as many holes and the same conductivity or Seebeck coefficient.", "The values without an axis are for grains of all orientations side by side.", "While one sign of carrier conducts, the coefficient depends on how the relaxation time changes with energy, and not on its length. The second set of values has scattering in proportion to the density of states, which in doped crystals missed measurements by more, nearly always falling short, and sometimes had the wrong sign.", "Doping only moves the Fermi level in the static crystal's bands, which is crude at 10²¹ per cm³. Phonon drag and polarons are left out, and whether the crystal can be so doped or so heated isn't calculated.", "The remaining notes are on the crystal's structure and ground state.", "In our tests on compounds of Rh, Ir, Pd, Pt or Au with oxygen or a halogen, the gap in r²SCAN was typically 30 to 50% narrower than HSE06's, which may itself be too wide."], "caution": "Some of these results are doubtful; see the notes after them.", "values": {"net_doping_per_cm3": [1e+18, 1e+19, 1e+20, 1e+21], "seebeck_coefficient_microvolt_per_K": {"300 K": [755, 556, 357, 154], "600 K": [791, 593, 394, 192], "900 K": [820, 621, 423, 223]}, "seebeck_coefficient_with_scattering_by_density_of_states_microvolt_per_K": {"300 K": [771, 572, 374, 171], "600 K": [793, 595, 396, 192], "900 K": [816, 618, 419, 218]}, "seebeck_coefficient_by_axis_microvolt_per_K": {"a": {"300 K": [null, null, null, null], "600 K": [798, 600, 401, 200], "900 K": [825, 627, 428, 229]}, "c": {"300 K": [750, 552, 352, 146], "600 K": [782, 584, 385, 182], "900 K": [812, 614, 415, 216]}}, "conductivity_over_relaxation_time_1e18_per_ohm_m_s": {"300 K": [0.0038, 0.038, 0.38, 3.5], "600 K": [0.0026, 0.026, 0.26, 2.4], "900 K": [0.0019, 0.019, 0.19, 1.8]}, "conductivity_over_relaxation_time_by_axis_1e18_per_ohm_m_s": {"a": {"300 K": [null, null, null, null], "600 K": [0.0023, 0.023, 0.23, 2.1], "900 K": [0.0017, 0.017, 0.17, 1.6]}, "c": {"300 K": [0.0052, 0.051, 0.51, 4.7], "600 K": [0.0034, 0.034, 0.33, 3.0], "900 K": [0.0023, 0.023, 0.23, 2.1]}}, "fermi_level_below_the_valence_band_top_eV": {"300 K": [-0.18, -0.12, -0.06, 0.01], "600 K": [-0.4, -0.28, -0.16, -0.04], "900 K": [-0.64, -0.46, -0.28, -0.09]}, "conductivity_mass_in_electron_masses": {"300 K": [7.4, 7.4, 7.5, 8.1], "600 K": [11, 11, 11, 12], "900 K": [15, 15, 15, 16]}, "seebeck_mass_in_electron_masses": {"300 K": [7.6, 7.5, 7.4, 6.3], "600 K": [5.0, 5.0, 5.0, 4.5], "900 K": [4.2, 4.2, 4.1, 3.9]}, "highest_power_factor_over_relaxation_time_1e10_W_per_m_K2_s": {"300 K": 8.6, "600 K": 8.9, "900 K": 8.8}, "doping_at_that_power_factor_per_cm3": {"300 K": 6e+20, "600 K": 1e+21, "900 K": 1e+21}, "seebeck_coefficient_at_that_power_factor_microvolt_per_K": {"300 K": 195, "600 K": 196, "900 K": 223}, "gap_of_these_bands_eV": 3.0}, "structure": {"cell": {"a": 13.068, "c": 9.537}, "sites": [["Ba", "3a", 0, 0, 0], ["Ba", "18f", 0.0365, 0.4678, 0.2994], ["Pd", "3b", 0, 0, 0.5], ["B", "18f", 0.057, 0.1881, 0.2545], ["O", "18f", 0.0096, 0.254, 0.2056], ["O", "18f", 0.0278, 0.1485, 0.3949], ["O", "18f", 0.0345, 0.866, 0.179]], "relaxed_in": "r²SCAN", "starting_structure": "a guess, made by putting other elements into another crystal's structure, and relaxing or resizing it with learned potentials"}, "ground_state": {"method": "r²SCAN", "program": "dft", "energy_above_hull_meV_per_atom": 0, "magnetic_order": "none"}, "notes_on_the_results": {"notes": ["The holes are so heavy that they may hop rather than move in bands, which the calculation assumes.", "HSE06's levels were calculated at every k-point. A rough fit to them, from r²SCAN's bands, served only to choose the first of those k-points.", "The bands have a gap of 3.00 eV, against a gap of 1.97 eV in r²SCAN with spin–orbit coupling.", "Within 0.3 eV of their top, the valence bands have maxima at a point near k = (0.04, 0.5, 0.17) (one valley), at the zone-boundary point k = (0, 1, 0.5) (one valley, 0.02 eV lower), at Γ (one valley, 0.09 eV lower), at a point near k = (0, 0, 0.44) (2 valleys, 0.18 eV lower) and further off at other points. Here k is in the reciprocal axes of the conventional cell. Valleys with a barrier of under 15 meV between them count as one. Where two bands cross, the interpolation can make the crossing look like a valley.", "The sums count the calculated bands' states within 1.2 eV of the band edges, with BoltzTraP2's limit on the Fermi function's argument (fd._FD_XMAX) set to 60. For the second set, our script finds the mean squared velocity at each energy in bins of 0.005 meV, on up to eight randomly shifted k-meshes.", "BoltzTraP2 interpolated the bands from 42 k-points that symmetry leaves distinct, and misses further points near the edges by about 2 meV. As a check, the sums were repeated with those further points in the interpolation, with other random shifts. That changes the given tables of Seebeck coefficients and conductivities by 10% or less, with a coefficient's size taken as at least 86 μV/K and at most 500. Any that it changes by over 10%, or doesn't give, is null, as is an axis's coefficient wherever its conductivity is. So is any mass or power factor that rests on one, or itself changes by over 10%, or whose best doping isn't settled.", "The highest power factor is sought among the dopings of 10¹⁷ to 10²¹ per cm³ that give the coefficient the carriers' own sign, and leave the Fermi level within 0.5 eV of the gap. At 900 K it is still rising at one of those limits."]}, "run_times": {"this_property": ["r²SCAN+SOC single point with band energies, 4 runs (32 atoms, 3×3×3 k-mesh): from 18 s (bands at 4 k-points) to 41 s (bands at 19 k-points) on 16 vCPUs, summing to 2.0 min.", "Gaussian-process model of a hybrid's correction to the bands, 3 runs: 1 s each on 4 vCPUs (AMD EPYC), summing to 3 s.", "HSE06+SOC single point with band energies, 4 runs (32 atoms, 2×2×2 k-mesh, light settings): from 2.3 min (bands at 6 k-points) to 3.7 min (bands at 9 k-points) on 32 vCPUs (Intel Xeon), summing to 11 min.", "HSE06+SOC single point with band energies, 2 runs (32 atoms, 2×2×2 k-mesh, bands at 42 k-points, light settings): 7.2 to 24 min each on 32 vCPUs (Intel Xeon).", "BoltzTraP2, band interpolation and Boltzmann transport, 2 runs (32 atoms, 21 bands): 18 s (42 irreducible k-points) and 19 s (78 irreducible k-points) on 4 vCPUs (AMD EPYC).", "BoltzTraP2, band interpolation and search for valleys (32 atoms, 21 bands, 42 irreducible k-points): 3 s on 4 vCPUs (AMD EPYC).", "Together these used 23 vCPU-hours."]}}